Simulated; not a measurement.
{"formula": "C9H14Br5Cu2N", "space_group": "P-1", "property": "electric field gradients and quadrupole couplings", "method": {"name": "r²SCAN+rVV10", "program": "dft", "known_error": "In our tests on 74 crystals, none a known magnet or with a U, 83 quadrupole couplings lay typically 10% from the measured ones, but small ones can be far off, and in four salts with nearly degenerate d orbitals Fe's Mössbauer splittings were mostly 1.6 to 3 times too large."}, "notes": ["The gradients are for atoms at rest. Vzz is the tensor's principal value of largest size. A coupling is the size of eQVzz/h, for the isotope's tabulated quadrupole moment Q (Stone, IAEA, INDC(NDS)-0833, 2021). A site's number counts its element's sites in the structure's order.", "The gradients are those of the magnetic state, whose order, uneven filling of the orbitals or slight distortion can give a site a gradient or an asymmetry that the structure's symmetry forbids. Where it makes a site's atoms differ, the largest is given. An NQR line leaves out the hyperfine field of that order, which would split it.", "Our tests had no ²H, and no ¹⁴N in a molecule. Where water or a CH₃, NH₃ or NH₄ group turns, a measured coupling is an average, and can be far smaller.", "The remaining notes are on the crystal's structure and ground state.", "r²SCAN binds monovalent Cu in halides too weakly against divalent Cu and the metal, by 0.3 to 0.5 eV for each Cu atom in our tests against measurement. So it makes the real CuCl, CuBr and CuI unstable, and halides with less Cu too stable.", "Without a U, the gap in r²SCAN+rVV10 of a compound with moments on an open d shell can be several times too narrow.", "r²SCAN+rVV10 can choose the wrong magnetic order, or give one to a crystal that really has none."], "caution": "Some of these results are doubtful; see the notes after them.", "structure": {"cell": {"a": 6.332, "b": 11.656, "c": 12.135, "alpha": 108.37, "beta": 100.43, "gamma": 102.5}, "sites": [["N", "2i", 0.0232, 0.3676, 0.2142], ["H", "2i", 0.1005, 0.477, 0.1085], ["H", "2i", 0.1173, 0.4962, 0.8215], ["H", "2i", 0.1179, 0.1961, 0.3052], ["H", "2i", 0.144, 0.3091, 0.0001], ["H", "2i", 0.1413, 0.5425, 0.3612], ["H", "2i", 0.133, 0.7203, 0.6793], ["H", "2i", 0.1735, 0.637, 0.9495], ["H", "2i", 0.2456, 0.4194, 0.3867], ["H", "2i", 0.2371, 0.5986, 0.7063], ["H", "2i", 0.2576, 0.0196, 0.2132], ["H", "2i", 0.2882, 0.1351, 0.912], ["H", "2i", 0.3077, 0.7499, 0.8248], ["H", "2i", 0.3498, 0.4941, 0.2909], ["H", "2i", 0.3367, -0.0162, 0.0149], ["Cu", "2i", 0.1464, 0.8892, 0.4423], ["Cu", "2i", 0.459, 0.2574, 0.6658], ["C", "2i", 0.0467, 0.5678, 0.8692], ["C", "2i", 0.1129, 0.2616, 0.1566], ["C", "2i", 0.1506, 0.1824, 0.218], ["C", "2i", 0.1655, 0.2465, 0.0477], ["C", "2i", 0.1791, 0.6797, 0.746], ["C", "2i", 0.2047, 0.4636, 0.3222], ["C", "2i", 0.2328, 0.083, 0.1666], ["C", "2i", 0.2497, 0.147, 0.9977], ["C", "2i", 0.2798, 0.0643, 0.0559], ["Br", "2i", 0.138, 0.0259, 0.6416], ["Br", "2i", 0.1677, 0.3256, 0.5684], ["Br", "2i", 0.2087, 0.7922, 0.2484], ["Br", "2i", 0.4622, 0.3842, 0.8625], ["Br", "2i", 0.4665, 0.8361, 0.5296]], "relaxed_in": "r²SCAN+rVV10", "starting_structure": "a measured one from the Crystallography Open Database"}, "values": {"sites": {"N": {"Vzz_1e21_V_per_m2": 0.65, "asymmetry": 0.96, "isotope": "14N", "quadrupole_coupling_size_MHz": 0.322, "highest_NQR_line_MHz": 0.318}, "H1": {"Vzz_1e21_V_per_m2": 2.64, "asymmetry": 0.08, "isotope": "2H", "quadrupole_coupling_size_MHz": 0.182, "highest_NQR_line_MHz": 0.141}, "H2": {"Vzz_1e21_V_per_m2": 2.64, "asymmetry": 0.1, "isotope": "2H", "quadrupole_coupling_size_MHz": 0.182, "highest_NQR_line_MHz": 0.141}, "H3": {"Vzz_1e21_V_per_m2": 2.8, "asymmetry": 0.08, "isotope": "2H", "quadrupole_coupling_size_MHz": 0.193, "highest_NQR_line_MHz": 0.149}, "H4": {"Vzz_1e21_V_per_m2": 2.88, "asymmetry": 0.08, "isotope": "2H", "quadrupole_coupling_size_MHz": 0.199, "highest_NQR_line_MHz": 0.153}, "H5": {"Vzz_1e21_V_per_m2": 2.65, "asymmetry": 0.09, "isotope": "2H", "quadrupole_coupling_size_MHz": 0.183, "highest_NQR_line_MHz": 0.141}, "H6": {"Vzz_1e21_V_per_m2": 2.74, "asymmetry": 0.09, "isotope": "2H", "quadrupole_coupling_size_MHz": 0.189, "highest_NQR_line_MHz": 0.146}, "H7": {"Vzz_1e21_V_per_m2": 2.7, "asymmetry": 0.08, "isotope": "2H", "quadrupole_coupling_size_MHz": 0.186, "highest_NQR_line_MHz": 0.144}, "H8": {"Vzz_1e21_V_per_m2": 2.68, "asymmetry": 0.1, "isotope": "2H", "quadrupole_coupling_size_MHz": 0.185, "highest_NQR_line_MHz": 0.143}, "H9": {"Vzz_1e21_V_per_m2": 2.67, "asymmetry": 0.09, "isotope": "2H", "quadrupole_coupling_size_MHz": 0.185, "highest_NQR_line_MHz": 0.143}, "H10": {"Vzz_1e21_V_per_m2": 2.82, "asymmetry": 0.06, "isotope": "2H", "quadrupole_coupling_size_MHz": 0.195, "highest_NQR_line_MHz": 0.149}, "H11": {"Vzz_1e21_V_per_m2": 2.83, "asymmetry": 0.06, "isotope": "2H", "quadrupole_coupling_size_MHz": 0.196, "highest_NQR_line_MHz": 0.15}, "H12": {"Vzz_1e21_V_per_m2": 2.73, "asymmetry": 0.09, "isotope": "2H", "quadrupole_coupling_size_MHz": 0.189, "highest_NQR_line_MHz": 0.146}, "H13": {"Vzz_1e21_V_per_m2": 2.67, "asymmetry": 0.08, "isotope": "2H", "quadrupole_coupling_size_MHz": 0.185, "highest_NQR_line_MHz": 0.142}, "H14": {"Vzz_1e21_V_per_m2": 2.91, "asymmetry": 0.05, "isotope": "2H", "quadrupole_coupling_size_MHz": 0.201, "highest_NQR_line_MHz": 0.153}, "Cu1": {"Vzz_1e21_V_per_m2": -11.8, "asymmetry": 0.04, "Vzz_axis": "at 86° to its shortest bond (to Br)", "isotope": "63Cu", "quadrupole_coupling_size_MHz": 62.8, "highest_NQR_line_MHz": 31.4}, "Cu2": {"Vzz_1e21_V_per_m2": -9.15, "asymmetry": 0.03, "Vzz_axis": "at 84° to its shortest bond (to Br)", "isotope": "63Cu", "quadrupole_coupling_size_MHz": 48.7, "highest_NQR_line_MHz": 24.3}, "C1": {"Vzz_1e21_V_per_m2": 4.49, "asymmetry": 0.08}, "C2": {"Vzz_1e21_V_per_m2": -3.21, "asymmetry": 0.77}, "C3": {"Vzz_1e21_V_per_m2": 2.75, "asymmetry": 0.26}, "C4": {"Vzz_1e21_V_per_m2": 2.88, "asymmetry": 0.3}, "C5": {"Vzz_1e21_V_per_m2": 4.32, "asymmetry": 0.04}, "C6": {"Vzz_1e21_V_per_m2": 4.43, "asymmetry": 0.01}, "C7": {"Vzz_1e21_V_per_m2": 3.34, "asymmetry": 0.12}, "C8": {"Vzz_1e21_V_per_m2": 3.2, "asymmetry": 0.13}, "C9": {"Vzz_1e21_V_per_m2": 3.02, "asymmetry": 0.16}, "Br1": {"Vzz_1e21_V_per_m2": -19.4, "asymmetry": 0.76, "isotope": "79Br", "quadrupole_coupling_size_MHz": 145, "highest_NQR_line_MHz": 79.2}, "Br2": {"Vzz_1e21_V_per_m2": 24.1, "asymmetry": 0.62, "isotope": "79Br", "quadrupole_coupling_size_MHz": 180, "highest_NQR_line_MHz": 95.3}, "Br3": {"Vzz_1e21_V_per_m2": -27.7, "asymmetry": 0.31, "isotope": "79Br", "quadrupole_coupling_size_MHz": 206, "highest_NQR_line_MHz": 105}, "Br4": {"Vzz_1e21_V_per_m2": 35.1, "asymmetry": 0.12, "isotope": "79Br", "quadrupole_coupling_size_MHz": 262, "highest_NQR_line_MHz": 131}, "Br5": {"Vzz_1e21_V_per_m2": -23.6, "asymmetry": 0.37, "isotope": "79Br", "quadrupole_coupling_size_MHz": 176, "highest_NQR_line_MHz": 90.2}}}, "ground_state": {"method": "r²SCAN+rVV10", "program": "dft", "energy_above_hull_meV_per_atom": 123, "magnetic_order": "antiferromagnetic"}, "notes_on_the_results": {"notes": ["By Löwdin's projections, Cu1's d orbitals hold 9.52 electrons, and dxy + dx²−y² − (dxz + dyz)/2 − dz² is −0.44, with z along the axis of Vzz; Cu2's d orbitals hold 9.53 electrons, and dxy + dx²−y² − (dxz + dyz)/2 − dz² is −0.42, with z along the axis of Vzz. These counts move charge from anions to cations, so they compare only between sites with like neighbours, and to about 0.03 electron. A positive imbalance makes Vzz more positive, but uneven p orbitals, which aren't counted, often outweigh it.", "Where the asymmetry is near 1, Vzz's sign and axis say little.", "The remaining notes are on the crystal's structure and ground state.", "Its volume ends 5% smaller than in the measured structure from which it began. The calculation leaves out thermal and zero-point expansion."]}, "run_times": {"this_property": ["r²SCAN+rVV10 single point with electric field gradients (62 atoms, 54 k-points, spin-polarised): 3.4 min on 16 vCPUs (AMD EPYC).", "r²SCAN+rVV10 single point (62 atoms, 54 k-points, spin-polarised): 4.0 min on 16 vCPUs (AMD EPYC).", "Together these used 2.0 vCPU-hours."]}}